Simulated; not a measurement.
{"formula": "Cs3RbCd2Pb2", "space_group": "Pm", "property": "relaxed structure and formation energy", "method": {"name": "r²SCAN", "program": "our DFT code", "known_error": "On alloys and other crystals with few anions or none in our tests, it missed measured formation enthalpies by 0.05 eV per atom and volumes by 1.5% on average. Its competing phases and elements may have used any of our builds. Put on one zero, their energies agreed within 0.13 meV per atom in nine of ten, but about one magnetic run in fifty ended in another state."}, "notes": ["A learned potential took the relaxation's first steps, and DFT finished it. No distortion of lower symmetry was looked for, except any that an order of spins or orbitals brings, so the crystal may be unstable against one.", "The values with spin–orbit coupling rest on a further run, with no atom moved. All the others leave it out. In our tests on six compounds, our DFT code and VASP differed by 0.01 eV per atom on average in the coupling's effect on the formation energy.", "The hull is built from a list of measured and predicted phases of these elements, in the same method. Most of those were relaxed by a learned potential and then loosely by DFT, which in a few left the potential's cell as it was.", "Without spin–orbit coupling, which lowers free atoms of Tl, Pb, Bi and Po, the cohesive energy is too high.", "A label such as Cs1 counts that element's sites, in the structure's order.", "The formation energy is relative to bcc Cs, bcc Rb, hcp Cd and fcc Pb.", "Our list of phases has no other structure of this formula, so none was compared.", "Without spin–orbit coupling, the gap in r²SCAN of a compound of Pb, Bi or Po can be far wider than the real one, as it is in PbTe and Bi₂Te₃."], "caution": "Some of these results are doubtful; see the notes after them.", "values": {"formation_energy_eV_per_atom": -0.278, "energy_above_hull_meV_per_atom": 2, "cohesive_energy_eV_per_atom": 1.6, "band_gap_eV": 0.47, "gap_is_direct": true, "least_direct_gap_eV": 0.47, "density_g_per_cm3": 4.98, "volume_Å3_per_atom": 46.84, "magnetic_order": "none", "formation_energy_with_spin_orbit_eV_per_atom": -0.293, "band_gap_with_spin_orbit_eV": 0.38, "least_direct_gap_with_spin_orbit_eV": 0.53, "dimensions_of_bonding": 3, "is_polar": true, "nearest_neighbours_Å": {"Cd–Pb": 2.84, "Cs–Pb": 3.99, "Rb–Pb": 4.0, "Cs–Rb": 4.05, "Cs–Cs": 4.06}, "neighbours": {"Cs1": "5 Cs at 4.06 to 5.00 Å, 4 Cd (2 at 4.10 and 2 at 4.44 Å), 4 Pb (1 at 4.10, 1 at 4.12 and 2 at 4.27 Å) and 2 Rb at 4.40 Å", "Cs2": "4 Pb (1 at 3.99, 2 at 4.06 and 1 at 4.07 Å), 5 Cs at 4.06 to 5.00 Å, 4 Cd (2 at 4.13 and 2 at 4.66 Å) and 2 Rb at 4.43 Å", "Cs3": "3 Rb (1 at 4.05, 1 at 4.73 and 1 at 4.96 Å), 4 Cd (2 at 4.11 and 2 at 4.39 Å), 4 Pb (1 at 4.12, 1 at 4.18 and 2 at 4.21 Å) and 4 Cs (2 at 4.38 and 2 at 4.42 Å)", "Rb": "4 Pb (1 at 4.00, 1 at 4.05 and 2 at 4.08 Å), 7 Cs at 4.05 to 4.96 Å and 2 Cd at 4.08 Å [2 more Cd at 4.75 Å]", "Cd": "2 Pb at 2.84 and 2.85 Å (177° apart), 2 Cd at 3.50 and 3.53 Å, 1 Rb at 4.08 Å and 6 Cs at 4.10 to 4.66 Å", "Pb1 and Pb2": "2 Cd at 2.84 to 2.85 Å (76 to 77° apart), 6 Cs at 3.99 to 4.27 Å and 2 Rb at 4.00 to 4.08 Å"}, "lowest_mixture_of_other_formulas": [{"formula": "Cs2CdPb", "space_group": "Cmcm", "share_of_atoms": 0.75, "formation_energy_eV_per_atom": -0.286, "structure_is_by_analogy": true}, {"formula": "Rb2CdPb", "space_group": "Cmcm", "share_of_atoms": 0.25, "formation_energy_eV_per_atom": -0.262, "structure_is_by_analogy": true}], "energy_above_that_mixture_meV_per_atom": 2}, "structure": {"cell": {"a": 7.313, "b": 7.031, "c": 7.633, "beta": 107.31}, "sites": [["Cs", "1a", 0, 0, 0], ["Cs", "1a", 0.3471, 0, 0.6719], ["Cs", "1b", 0.0613, 0.5, 0.3555], ["Rb", "1b", 0.7202, 0.5, 0.6876], ["Cd", "2c", 0.5298, 0.2488, 0.184], ["Pb", "1a", 0.7806, 0, 0.4389], ["Pb", "1b", 0.2955, 0.5, 0.9181]], "relaxed_in": "r²SCAN", "before_relaxation": {"source": "a calculated one from the Open Quantum Materials Database", "space_group": "Pm", "cell": {"a": 7.437, "b": 7.066, "c": 7.514, "beta": 106.78}, "sites": [["Cs", "1a", 0, 0, 0], ["Cs", "1a", 0.3454, 0, 0.659], ["Cs", "1b", 0.0476, 0.5, 0.3601], ["Rb", "1b", 0.7019, 0.5, 0.7024], ["Cd", "2c", 0.5236, 0.25, 0.1831], ["Pb", "1a", 0.7822, 0, 0.4395], ["Pb", "1b", 0.2738, 0.5, 0.9183]]}}, "notes_on_the_results": {"notes": ["With a gap as narrow as this crystal's, r²SCAN can put the wrong valley lowest, as it does in Ge.", "No moments survive from a start with parallel spins.", "The band gap is direct, at Γ.", "Spin–orbit coupling changes the gap by at most a third, and on average narrows the direct gaps by under a third of the least one, so the bands are taken not to be inverted by it."]}, "run_times": {"relaxation_and_ground_state": ["The learned potential PET-MAD, first guess at the structure, which DFT may not use (8 atoms): 11 s on 4 vCPUs (AMD EPYC).", "Our DFT code, r²SCAN single point, 3 runs (8 atoms): from 22 s (36 k-points) to 56 s (128 k-points) on 4 vCPUs (Intel Xeon), summing to 1.9 min.", "Our DFT code, r²SCAN relaxation, 2 runs (8 atoms): 17 s (48 k-points, 5 steps) and 36 s (120 k-points, 4 steps) on 16 vCPUs (Intel Xeon).", "Our DFT code, r²SCAN single point with band energies (8 atoms, 72 k-points, bands at 96 k-points): 31 s on 16 vCPUs (Intel Xeon).", "Our DFT code, r²SCAN single point with band energies (8 atoms, 72 k-points, bands at 11 k-points): 29 s on 4 vCPUs (Intel Xeon).", "Our DFT code, r²SCAN+SOC single point with band energies, 2 runs (8 atoms, 36 k-points): 18 s (bands at 13 k-points) and 23 s (with a search for the band edges over many further k-points) on 16 vCPUs (Intel Xeon).", "Together these used 43 vCPU-minutes."]}}